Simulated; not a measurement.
{"series": "Guests put into the same voids of amorphous Zr₄₁Si₁₁N₄₈, in which only the guest changes", "guest": "P", "host": "amorphous Zr₄₁Si₁₁N₄₈", "what": "One extra P atom, put in turn into each cell's roomiest void and the roomiest that lies 4.5 Å or more from that, and the lowest way that was found out of the place in which it comes to rest. That can be the site of a host atom, which it has pushed away. These are single hops, often uphill or with neighbours moving too, and not a path across the film.", "method": "Plane-wave PAW DFT in our DFT code, in neutral cells at the host's own lattice, with a Gaussian smearing of 0.1 eV and no vibrational terms. r²SCAN relaxed the atoms to about 0.025 eV/Å, and ran climbing-image elastic bands to 0.06, at the one k-point (¼, ¼, ¼) and without the program's default test that a top has only one unstable direction. Its energies are single points with a search for lower electronic states, on a shifted 2×2×2 mesh, with a smooth cutoff centred on 510 eV, and are extrapolated to no smearing. PBEsol and RPBE have the same structures, scaled to the host's volume in that functional, with no relaxation or search of their own, so a very low barrier can come out negative. They start from r²SCAN's state, or for a foreign guest from V to Ni afresh, with a moment on it.", "search": "The learned potential PET-MAD-S 1.6 let the guest fall, up to six times, to any lower state that it found within 2 Å or behind a barrier under 0.3 eV. It then pulled it in up to 16 directions until it rested in a well 2 Å or more away, and relaxed up to six of those paths. r²SCAN ran up to four of the lowest. From r²SCAN's start, another learned potential then made bands to up to 32 points around the guest, and r²SCAN ran up to three of the lowest. Where r²SCAN met a lower start, both searches proposed again from there, for up to six rounds in all. r²SCAN's lowest band from the last start that moves the guest 1.8 Å or more is given, with any that ends in a well preferred.", "definitions": "The solution energy is the cell's with the guest, less the host's and that of an atom of the guest's element. Where the host relaxed to a lower state once the guest was taken out, that state is the reference (host_settled_by_eV). The barrier is the path's top over its start, and the top over the element is the sum of those two. Any settling of the glass along the path counts in its top and end. Where the guest's resting place includes the chief moves of a still lower state, which the same cell reached once a guest was taken out in another run, that one is the reference (host_settled_in_another_run_by_eV). An element's reference is its crystal, relaxed in each functional: black P, which swells by over 30% in RPBE. A rate is (kT/h) exp(−barrier/kT), with that prefactor assumed, for a guest that is already at the start. It ignores the hop back, and so is no rate of diffusion. Neighbours lie within 0.45 Å of the sum of the two covalent radii. Charges and volumes are Bader's, and are null where the program warned of unstable basins at or beside the guest, and for Be, whose charges proved erratic. Moments are Hirshfeld's, and in a host that is otherwise no magnet a small one on the cell alone may be an artefact. atoms_near lists those within 3.6 Å of the guest, by their x, y and z from it in Å. band is at the one k-point, and gives each image's distance of the guest from its start in Å, and its energy in eV. Of the other bands, an unfinished one was usually stopped as too high, so its top is no saddle, and one to no well ends under 0.05 eV below its top. band's_warnings are the program's own codes. estimated_change_at_a_relaxed_volume_eV comes from the pressures and the bulk modulus, and isn't included in any value.", "lab_check": "This missed its check. It rests on three loose measurements of Cu's activation energy, with a mark of 25% on average. The last probably includes the energy of solution, and our mean top over the element is 58% under it. We found no value that we could use for amorphous Ta–N, Ta–Si–N, Ti–Si–N, W–N or a carbide. In 32 scored cases in metallic glasses the same barrier was on average 53% off, and too low in all. So these single hops' barriers and rates shouldn't be taken for those of long-range diffusion. No solution energy was checked.", "known_errors": "Sites differ, so in nitrides and carbides a case's mean solution energy has a standard error of about 0.24 eV (34% of its typical size), and its mean barrier one of 0.23 eV (18%). In other hosts those are 0.16 eV (26%) and 0.18 eV (16%). A missed path leaves a barrier too high, and a missed site leaves a solution energy too high and usually its barrier too low. A settling of the glass that no run exposed counts as binding, and leaves a solution energy too low. The later rounds of the search lowered the first round's top by over 0.1 eV in 161 of 791 voids. In 5% of hops the motion across the top is chiefly the host's, so the barrier of the guest's own step may differ. In 15 cases, a search twice as hard from another seed moved 90 solution energies by a mean of 0.24 eV (31% of their mean size): 22 down and 14 up by over 0.1 eV, and at worst by 2.0. It moved 88 barriers by a mean of 0.29 eV (22% of their mean size): 22 down and 24 up by over 0.1 eV, and at worst by 2.5. It moved those 15 cases' mean barriers by a mean of 0.16 eV (12% of their mean size). Going from the one k-point to the mesh moved 1309 barriers of voids and vacancies by a mean of 0.05 eV (5% of their mean size), and a 3×3×3 mesh then moved 16 voids' barriers by a mean of 0.02 eV (1% of their mean size). VASP's r²SCAN, on the same structures, differed from 23 barriers by a mean of 0.005 eV (0.5% of their mean size). The test of a top's order left 13 voids' barriers unchanged, 12 of them in metallic glasses. Three more, in trial cells of nitrides, gave no comparison, as the repeat found a lower start. No larger cell was tried.", "the_host": {"cells": "3 periodic cells with no surface, chosen from four or five for a low energy and no strong Bragg peak, though so small a cell can be partly ordered or demixed. Learned potentials quenched them from the melt (NEP89, under 1 GPa, at about 100 and 500 K/ps; PET-MAD-S 1.6 at about 200 K/ps), with springs to keep hot anions from pairing. The learned PET-MAD-S 1.6 annealed each briefly and kept whichever of 430 or more local disturbances, swaps of unlike atoms among them, lowered it, and r²SCAN relaxed it to about zero stress. Such a glass can still settle further, and a deposited film can be more porous, less pure or crystalline.", "atoms_in_a_cell": {"N": 54, "Si": 12, "Zr": 46}, "in_r²SCAN_without_spin": {"density_g_cm3": 5.44, "one_cell's_rough_bulk_modulus_GPa": 140, "states_at_the_Fermi_level_per_eV_and_atom": 0.15}}, "over_the_voids": {"solution_energy_eV": {"count": 6, "r²SCAN's_range": [-1.42, 0.81], "r²SCAN's_standard_error": 0.31, "methods'_agreement_beyond_0.05_eV": {"on_each_member's_sign": {"agree": 5, "disagree": 0, "too_close_to_tell": 1}, "on_each_pair's_order": {"agree": 15, "disagree": 0}}}, "barrier_eV": {"count": 6, "r²SCAN's_range": [0.49], "r²SCAN's_standard_error": 0.19, "methods'_agreement_beyond_0.05_eV": {"on_each_member's_sign": {"agree": 6, "disagree": 0}, "on_each_pair's_order": {"agree": 12, "disagree": 1, "too_close_to_tell": 2}}}, "top_over_the_element_eV": {"count": 6, "r²SCAN's_range": [-0.09, 1.42], "r²SCAN's_standard_error": 0.2, "methods'_agreement_beyond_0.05_eV": {"on_each_member's_sign": {"agree": 5, "disagree": 1}, "on_each_pair's_order": {"agree": 11, "disagree": 1, "too_close_to_tell": 3}}}}, "voids": [{"cell": 1, "solution_energy_eV": {"r²SCAN": 0.81, "PBEsol": 0.55, "RPBE": 1.02}, "barrier_eV": {"r²SCAN": 0.61, "PBEsol": 0.63, "RPBE": 0.54}, "top_over_the_element_eV": {"r²SCAN": 1.42, "PBEsol": 1.19, "RPBE": 1.56}, "end_over_start_eV": {"r²SCAN": -1.08, "PBEsol": -1.16, "RPBE": -1.07}, "log10_of_the_hop's_rate_per_s": {"100 °C": {"r²SCAN": 4.7, "PBEsol": 4.4, "RPBE": 5.6, "spread": 1.2}, "400 °C": {"r²SCAN": 8.6, "PBEsol": 8.4, "RPBE": 9.1, "spread": 0.7}}, "in_r²SCAN": {"start's_distance_from_the_void_Å": 0.5, "at_the_start": {"neighbours": {"N": {"count": 1, "shortest_Å": 1.8, "mean_Å": 1.8}, "Zr": {"count": 6, "shortest_Å": 2.65, "mean_Å": 2.87}}, "charge_e": -0.28, "volume_Å³": 20.5, "moment_μB": 0.0, "atoms_near": "N -1.41 0.84 0.73; N 1.62 -1.95 -0.76; Zr -1.01 -0.65 2.37; Zr -1.94 1.18 -1.39; Zr 0.01 2.51 1.18; N 0.72 -1.88 2.09; Zr -0.05 -2.97 0.38; Zr 0.01 -1.66 -2.52; N -2.02 -2.12 0.88; N -0.45 2.88 -0.97; Zr 2.77 -0.31 -1.42; N -1.95 -0.72 -2.38; Zr 2.69 -1.64 1.54"}, "host_atoms_displaced_over_1_Å_at_the_start": {}, "rise_in_the_cell's_pressure_on_insertion_GPa": 0.53, "estimated_change_at_a_relaxed_volume_eV": {"solution_energy": -0.01, "barrier": -0.01}, "at_the_top": {"neighbours": {"Zr": {"count": 6, "shortest_Å": 2.63, "mean_Å": 2.83}}, "charge_e": -0.93, "volume_Å³": 22.2, "moment_μB": 0.1, "cell's_moment_μB": 0.5}, "moving_most_across_the_top": "the guest", "at_the_end": {"neighbours": {"Si": {"count": 1, "shortest_Å": 2.45, "mean_Å": 2.45}, "Zr": {"count": 6, "shortest_Å": 2.59, "mean_Å": 2.81}}, "charge_e": -1.57, "volume_Å³": 23.4, "moment_μB": 0.0}, "jump_Å": 3.53, "neighbours_left_behind": 5, "other_atoms_that_moved_over_1_Å": ["Si 2.1"], "band": [[0.0, 0.0], [0.3, 0.59], [0.6, 0.32], [0.6, 0.37], [1.0, 0.58], [1.9, -0.24], [2.1, -0.34], [2.5, -0.33], [2.7, -0.44], [3.2, -0.84], [3.5, -1.1]], "other_bands'_tops_eV": ["0.59", "0.59", "0.59"], "moved_with_spin": false, "rise_in_the_cell's_pressure_from_start_to_top_GPa": 0.14}}, {"cell": 1, "solution_energy_eV": {"r²SCAN": -0.49, "PBEsol": -0.57, "RPBE": -0.17}, "barrier_eV": {"r²SCAN": 1.15, "PBEsol": 0.94}, "top_over_the_element_eV": {"r²SCAN": 0.66, "PBEsol": 0.37, "RPBE": 0.78}, "end_over_start_eV": {"r²SCAN": 0.56, "PBEsol": 0.63, "RPBE": 0.39}, "log10_of_the_hop's_rate_per_s": {"100 °C": {"r²SCAN": -2.6, "PBEsol": 0.2, "RPBE": 0.1, "spread": 2.8}, "400 °C": {"r²SCAN": 4.6, "PBEsol": 6.1, "RPBE": 6.0, "spread": 1.5}}, "in_r²SCAN": {"start's_distance_from_the_void_Å": 0.3, "at_the_start": {"neighbours": {"Zr": {"count": 7, "shortest_Å": 2.67, "mean_Å": 2.83}}, "charge_e": -1.5, "volume_Å³": 22.7, "moment_μB": 0.0}, "host_atoms_displaced_over_1_Å_at_the_start": {}, "rise_in_the_cell's_pressure_on_insertion_GPa": 0.47, "estimated_change_at_a_relaxed_volume_eV": {"solution_energy": -0.01, "barrier": -0.01}, "at_the_top": {"neighbours": {"N": {"count": 1, "shortest_Å": 1.94, "mean_Å": 1.94}, "Si": {"count": 1, "shortest_Å": 2.27, "mean_Å": 2.27}, "Zr": {"count": 4, "shortest_Å": 2.59, "mean_Å": 2.65}}, "charge_e": -0.98, "volume_Å³": 20.4, "moment_μB": 0.0, "atoms_near": "N -1.15 0.04 -1.56; Si -0.19 -1.04 2.01; Zr -2.21 1.34 0.07; Zr -0.44 -2.52 -0.57; Zr 0.86 2.02 1.53; Zr 2.58 -0.63 -0.51; Si 0.01 -0.71 -2.78; N 1.19 -1.70 -2.01; N 2.61 0.83 1.06; N -1.34 2.24 1.87; N -3.24 0.13 1.35; N -2.60 -2.32 -0.76"}, "moving_most_across_the_top": "Si, 2.3 Å from the guest", "at_the_end": {"neighbours": {"Si": {"count": 1, "shortest_Å": 2.13, "mean_Å": 2.13}, "Zr": {"count": 4, "shortest_Å": 2.62, "mean_Å": 2.77}}, "charge_e": -1.63, "volume_Å³": 26.1, "moment_μB": 0.0}, "jump_Å": 3.24, "neighbours_left_behind": 5, "other_atoms_that_moved_over_1_Å": [], "band": [[0.0, 0.0], [0.3, 0.75], [0.6, 0.22], [1.0, 0.54], [1.7, 0.91], [2.1, 1.19], [2.7, 0.55], [2.4, 0.99], [2.4, 1.05], [2.8, 0.83], [3.2, 0.59]], "band's_warnings": ["neb_end_point"], "other_bands'_tops_eV": ["1.42", "1.42 (unfinished)", "1.75 (unfinished)", "1.83 (unfinished)"], "moved_with_spin": false, "rise_in_the_cell's_pressure_from_start_to_top_GPa": 0.29}}, {"cell": 2, "solution_energy_eV": {"r²SCAN": -0.02, "PBEsol": 0.09, "RPBE": 0.29}, "barrier_eV": {"r²SCAN": 0.49, "PBEsol": 0.26, "RPBE": 0.32}, "top_over_the_element_eV": {"r²SCAN": 0.46, "PBEsol": 0.35, "RPBE": 0.61}, "end_over_start_eV": {"r²SCAN": 0.3, "PBEsol": 0.23, "RPBE": 0.23}, "log10_of_the_hop's_rate_per_s": {"100 °C": {"r²SCAN": 6.3, "PBEsol": 9.4, "RPBE": 8.5, "spread": 3.1}, "400 °C": {"r²SCAN": 9.5, "PBEsol": 11.2, "RPBE": 10.7, "spread": 1.7}}, "in_r²SCAN": {"start's_distance_from_the_void_Å": 1.1, "at_the_start": {"neighbours": {"Si": {"count": 1, "shortest_Å": 2.18, "mean_Å": 2.18}, "Zr": {"count": 4, "shortest_Å": 2.62, "mean_Å": 2.75}}, "charge_e": -1.63, "volume_Å³": 24.8, "moment_μB": 0.0, "cell's_moment_μB": 0.5}, "host_atoms_displaced_over_1_Å_at_the_start": {}, "rise_in_the_cell's_pressure_on_insertion_GPa": 0.82, "estimated_change_at_a_relaxed_volume_eV": {"solution_energy": -0.02, "barrier": 0.0}, "at_the_top": {"neighbours": {"Si": {"count": 1, "shortest_Å": 2.21, "mean_Å": 2.21}, "Zr": {"count": 3, "shortest_Å": 2.69, "mean_Å": 2.84}}, "charge_e": -1.36, "volume_Å³": 24.0, "moment_μB": 0.0, "cell's_moment_μB": 0.8, "atoms_near": "Si 1.32 -1.46 -1.00; Si 0.29 2.17 -1.53; Zr -0.71 -0.39 2.57; Zr 2.47 1.24 -0.04; Si 1.30 -2.35 1.24; N -2.11 -1.62 1.35; N -0.94 1.70 2.29; Zr -2.59 1.37 -0.94; N 1.51 -1.34 2.56; N -2.57 -0.29 -2.16; Zr -0.42 3.30 1.10; N 2.55 1.46 2.06"}, "moving_most_across_the_top": "Si, 3.0 Å from the guest", "at_the_end": {"neighbours": {"Si": {"count": 2, "shortest_Å": 2.18, "mean_Å": 2.23}, "Zr": {"count": 2, "shortest_Å": 2.59, "mean_Å": 2.61}}, "charge_e": -1.71, "volume_Å³": 25.7, "moment_μB": 0.0, "cell's_moment_μB": 0.9}, "jump_Å": 2.02, "neighbours_left_behind": 3, "other_atoms_that_moved_over_1_Å": ["N 1.6"], "band": [[0.0, 0.0], [0.9, 0.28], [1.0, 0.23], [1.1, 0.58], [1.4, 0.33], [1.7, 0.09], [2.0, 0.31]], "band's_warnings": ["neb_end_point"], "other_bands'_tops_eV": ["0.77", "0.77 (unfinished)", "2.55 (unfinished)", "2.36 (unfinished)"], "moved_with_spin": false, "rise_in_the_cell's_pressure_from_start_to_top_GPa": 0.02}}, {"cell": 2, "solution_energy_eV": {"r²SCAN": -0.84, "PBEsol": -0.89, "RPBE": -0.48}, "barrier_eV": {"r²SCAN": 0.74, "PBEsol": 0.91, "RPBE": 0.73}, "top_over_the_element_eV": {"r²SCAN": -0.09, "PBEsol": 0.02, "RPBE": 0.25}, "end_over_start_eV": {"r²SCAN": 0.38, "PBEsol": 0.46, "RPBE": 0.39}, "log10_of_the_hop's_rate_per_s": {"100 °C": {"r²SCAN": 2.8, "PBEsol": 0.6, "RPBE": 3.0, "spread": 2.4}, "400 °C": {"r²SCAN": 7.6, "PBEsol": 6.3, "RPBE": 7.7, "spread": 1.4}}, "in_r²SCAN": {"start's_distance_from_the_void_Å": 0.4, "at_the_start": {"neighbours": {"Si": {"count": 2, "shortest_Å": 2.31, "mean_Å": 2.35}, "Zr": {"count": 4, "shortest_Å": 2.73, "mean_Å": 2.89}}, "charge_e": -1.41, "volume_Å³": 23.0, "moment_μB": 0.0, "cell's_moment_μB": 0.4, "atoms_near": "Si -0.60 -0.93 2.03; Si -0.57 0.51 -2.27; Zr 1.86 -1.86 0.75; Zr -1.42 1.62 1.76; Zr 2.66 1.02 0.02; N 2.46 -0.03 1.78; N -0.73 2.25 -1.94; N -2.04 -0.53 -2.32; N 2.81 -0.95 -1.10; Si -0.03 3.13 -0.58; Zr -1.31 -2.50 -1.51; N 0.62 -3.09 -0.62; N 1.53 2.88 0.22; N -3.27 0.78 0.47; N -2.34 -2.53 0.40; N 0.40 2.10 2.87; N -1.39 3.27 0.47"}, "host_atoms_displaced_over_1_Å_at_the_start": {}, "rise_in_the_cell's_pressure_on_insertion_GPa": 0.24, "estimated_change_at_a_relaxed_volume_eV": {"solution_energy": 0.0, "barrier": -0.02}, "at_the_top": {"neighbours": {"Si": {"count": 1, "shortest_Å": 2.15, "mean_Å": 2.15}, "Zr": {"count": 4, "shortest_Å": 2.72, "mean_Å": 2.84}}, "charge_e": -1.58, "volume_Å³": 26.4, "moment_μB": 0.0, "atoms_near": "Si -1.39 0.91 -1.37; N 2.57 -0.88 0.00; Zr 2.22 1.19 1.03; Zr 1.43 -1.70 1.79; Zr -1.74 -2.24 -0.44; Zr 1.32 -2.19 -1.38; N -2.64 -0.32 -1.30; N -1.38 2.56 -0.84; N 0.15 -2.98 0.51; N -0.55 -1.93 -2.50; N 1.94 0.12 2.78; N 1.00 2.99 1.28; Si -0.56 3.35 0.52; Si -1.12 -0.72 3.19"}, "moving_most_across_the_top": "the guest", "at_the_end": {"neighbours": {"Si": {"count": 1, "shortest_Å": 2.17, "mean_Å": 2.17}, "Zr": {"count": 5, "shortest_Å": 2.63, "mean_Å": 2.89}}, "charge_e": -1.55, "volume_Å³": 25.0, "moment_μB": 0.0}, "jump_Å": 2.12, "neighbours_left_behind": 3, "other_atoms_that_moved_over_1_Å": [], "band": [[0.0, 0.0], [0.2, 0.11], [0.7, 0.48], [1.2, 0.72], [1.7, 0.52], [2.0, 0.38], [2.1, 0.33]], "other_bands'_tops_eV": ["0.72", "0.72", "3.41 (unfinished)"], "moved_with_spin": false, "rise_in_the_cell's_pressure_from_start_to_top_GPa": 0.57}}, {"cell": 3, "solution_energy_eV": {"r²SCAN": -0.34, "PBEsol": -0.43, "RPBE": -0.08}, "barrier_eV": {"r²SCAN": 0.97, "PBEsol": 0.93, "RPBE": 1.03}, "top_over_the_element_eV": {"r²SCAN": 0.63, "PBEsol": 0.5}, "end_over_start_eV": {"r²SCAN": -0.18, "PBEsol": 0.05, "RPBE": -0.17}, "log10_of_the_hop's_rate_per_s": {"100 °C": {"r²SCAN": -0.2, "PBEsol": 0.3, "RPBE": -1.1, "spread": 1.4}, "400 °C": {"r²SCAN": 5.9, "PBEsol": 6.2, "RPBE": 5.4, "spread": 0.8}}, "host_settled_by_eV": {"r²SCAN": 0.12}, "in_r²SCAN": {"start's_distance_from_the_void_Å": 2.2, "at_the_start": {"neighbours": {"N": {"count": 1, "shortest_Å": 1.77, "mean_Å": 1.77}, "Si": {"count": 1, "shortest_Å": 2.26, "mean_Å": 2.26}, "Zr": {"count": 3, "shortest_Å": 2.54, "mean_Å": 2.87}}, "charge_e": -0.51, "volume_Å³": 21.7, "moment_μB": 0.0, "atoms_near": "N -1.53 0.79 0.41; Si 0.97 1.14 -1.70; Zr 0.69 2.13 1.21; Si -2.50 -0.56 0.92; Zr 0.63 -1.49 -2.44; N -0.20 0.62 -2.95; Zr 1.68 -2.60 0.60; N -2.54 -2.12 0.07; N 2.70 -1.66 -1.06; N 1.93 -1.48 2.34; N -0.16 -3.07 1.78; N -2.23 -0.93 2.61; Zr -0.18 -1.39 3.29"}, "host_atoms_displaced_over_1_Å_at_the_start": {"N": 2}, "rise_in_the_cell's_pressure_on_insertion_GPa": 0.64, "estimated_change_at_a_relaxed_volume_eV": {"solution_energy": -0.03, "barrier": 0.0}, "at_the_top": {"neighbours": {"Si": {"count": 1, "shortest_Å": 2.14, "mean_Å": 2.14}, "Zr": {"count": 4, "shortest_Å": 2.68, "mean_Å": 2.75}}, "charge_e": -1.67, "volume_Å³": 25.9, "moment_μB": 0.0, "atoms_near": "Si -0.88 1.41 -1.35; Zr 2.62 -0.13 -0.55; Zr -0.71 1.73 1.96; Zr -0.84 -1.56 -2.16; N -1.99 0.09 1.97; Zr 0.34 -2.61 1.00; N 2.16 -2.17 -0.27; N -1.64 0.50 -2.56; N 0.59 -1.50 2.77; N 2.99 0.72 1.28; N 0.31 3.27 0.83"}, "moving_most_across_the_top": "Si, 2.1 Å from the guest", "at_the_end": {"neighbours": {"Si": {"count": 2, "shortest_Å": 2.24, "mean_Å": 2.29}, "Zr": {"count": 3, "shortest_Å": 2.63, "mean_Å": 2.86}}, "charge_e": -1.7, "volume_Å³": 27.1, "moment_μB": 0.0, "cell's_moment_μB": 0.6}, "jump_Å": 3.63, "neighbours_left_behind": 4, "other_atoms_that_moved_over_1_Å": ["N 2.1", "N 2.0", "N 1.7", "Zr 1.6", "N 1.4", "N 1.1"], "band": [[0.0, 0.0], [0.3, 0.33], [0.5, 0.33], [0.6, 0.47], [1.1, 0.6], [1.4, 0.91], [1.5, 0.36], [1.8, 0.59], [1.9, 0.23], [2.5, 0.12], [3.6, -0.27]], "other_bands'_tops_eV": ["0.99", "1.60 (unfinished)", "1.97 (unfinished)"], "moved_with_spin": false, "rise_in_the_cell's_pressure_from_start_to_top_GPa": 0.04}}, {"cell": 3, "took_the_site_of_a_host_atom": "Si", "solution_energy_eV": {"r²SCAN": -1.42, "PBEsol": -1.35, "RPBE": -1.1}, "end_over_start_eV": {"PBEsol": 1.61, "RPBE": 1.45}, "log10_of_the_hop's_rate_per_s": {"100 °C": {"r²SCAN": -11.0, "PBEsol": -10.8, "RPBE": -8.9, "spread": 2.1}, "400 °C": {"r²SCAN": -0.1, "PBEsol": 0.0, "RPBE": 1.1, "spread": 1.2}}, "host_settled_in_another_run_by_eV": {"r²SCAN": 0.19}, "in_r²SCAN": {"start's_distance_from_the_void_Å": 2.3, "at_the_start": {"neighbours": {"Si": {"count": 1, "shortest_Å": 2.3, "mean_Å": 2.3}, "Zr": {"count": 5, "shortest_Å": 2.59, "mean_Å": 2.89}}, "charge_e": -1.53, "volume_Å³": 27.2, "moment_μB": 0.0}, "host_atoms_displaced_over_1_Å_at_the_start": {"N": 1, "Si": 1, "Zr": 2}, "rise_in_the_cell's_pressure_on_insertion_GPa": 0.84, "estimated_change_at_a_relaxed_volume_eV": {"solution_energy": -0.01, "barrier": -0.06}, "at_the_top": {"neighbours": {"Zr": {"count": 6, "shortest_Å": 2.57, "mean_Å": 2.85}}, "charge_e": -0.92, "volume_Å³": 23.4, "moment_μB": 0.0}, "moving_most_across_the_top": "the guest", "at_the_end": {"neighbours": {"N": {"count": 1, "shortest_Å": 1.84, "mean_Å": 1.84}, "Zr": {"count": 6, "shortest_Å": 2.62, "mean_Å": 2.83}}, "charge_e": -0.5, "volume_Å³": 21.9, "moment_μB": 0.0}, "jump_Å": 2.7, "neighbours_left_behind": 4, "other_atoms_that_moved_over_1_Å": ["Si 1.0"], "band": [[0.0, 0.0], [0.0, 0.01], [0.3, 0.17], [0.8, 0.58], [1.3, 0.82], [1.8, 1.19], [2.4, 1.83], [2.7, 1.64]], "other_bands'_tops_eV": ["1.83", "1.85", "2.09", "2.25 (unfinished)", "2.29 (unfinished)", "2.00 (unfinished)"], "moved_with_spin": false, "rise_in_the_cell's_pressure_from_start_to_top_GPa": 0.74}}], "run_times": ["a search for paths on the learned potential PET-MAD-S 1.6 (113 atoms): 2,857 s on 16 vCPUs (Intel Xeon).", "r²SCAN relaxations and elastic bands in our DFT code, for a guest in a void, 14 runs (113 atoms): 40 to 90 s each on one H100.", "searches for saddles and their ends with a learned potential, and not DFT, 7 runs (113 atoms): 65 to 190 s each on one shared H100.", "searches for lower electronic states, and single points in r²SCAN, PBEsol and RPBE, in our DFT code, 7 runs (112 to 113 atoms): 29 to 116 s each on one H100.", "a search for paths on the learned potential PET-MAD-S 1.6 (113 atoms): 2,262 s on 4 vCPUs (AMD EPYC).", "r²SCAN relaxation of an element's crystal in our DFT code (4 atoms): 27 s on 8 vCPUs (AMD EPYC).", "PBEsol relaxation of an element's crystal in our DFT code (4 atoms): 21 s on 8 vCPUs (AMD EPYC).", "RPBE relaxation of an element's crystal in our DFT code (4 atoms): 36 s on 8 vCPUs (AMD EPYC).", "searches for lower electronic states, and single points in r²SCAN, PBEsol and RPBE, in our DFT code, 3 runs (112 atoms): 25 to 44 s each on one H200."]}